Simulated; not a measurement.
{"formula": "Pb2ZrTiO6", "space_group": "R3m", "property": "a dopant's or impurity's charge states, levels and formation energy", "of": {"defect": "Sr on Zr's site"}, "series": ["Guests on Zr's site in Pb2ZrTiO6 (R3m)", "Sr on Zr's site in different crystals"], "results": {"r²SCAN": {"method": {"name": "r²SCAN supercell at one k-point, searched from several starting structures in PBEsol, corrected for its size, and set against HSE06's band edges", "program": "VASP 6.6.1 for the supercells and the alignment of the band edges, and our DFT code for the host's permittivities, gap in HSE06 and competing phases, with our own scripts for the search, the relaxations and the size correction", "known_error": "As it's run here, against 16 measured levels of s and p elements on a site (12 in Si or Ge), this method was 0.09 eV off on average, or 7% of the gap (34% at worst), where guessing mid-gap is 31% off. That passed our mark. It gave no value for 2 more. The tests of the method as it's run here weren't blind: the calculation, and our rules for which values count, were refined after results on those cases had been seen, though nothing was fitted to them. Formation energies were checked only for 8 interstitial 3d metals in Si, and were 0.43 eV (16%) from measured ones on average, and mostly too low.", "formation_energies": "They are VASP's, and aren't shifted to our DFT code's, since no repeat in that code gave one. Only one of the host's elements is set by our DFT code's formation energy of the host. VASP's PAW files here are lighter, and on 247 binary compounds such files' formation energies differed from our DFT code's by 2% on average, but by up to 0.6 eV an ion in oxides."}, "values": {"stable_charges": null, "transition_levels": null, "formation_energy_with_fermi_level_at_valence_band_top_eV": null, "formation_energy_with_fermi_level_in_mid_gap_eV": null}}, "HSE06": {"method": {"name": "HSE06 supercell at one k-point, with the atoms relaxed from where r²SCAN left them after a search in PBEsol, and corrected for its size", "program": "Our DFT code, after the semilocal runs in VASP 6.6.1, with our own scripts for the search, the relaxations and the size correction", "known_error": "As it's run here, against 18 measured levels of s and p elements on a site (13 in Si or Ge), this method was 0.08 eV off on average, or 9% of the gap (36% at worst), and mostly too high, where guessing mid-gap is 32% off. That passed our mark. The tests of the method as it's run here weren't blind: the calculation, and our rules for which values count, were refined after results on those cases had been seen, though nothing was fitted to them."}, "values": {"stable_charges": null, "transition_levels": null}}, "DD-RSH-CAM": {"method": {"name": "DD-RSH-CAM supercell at one k-point, with the atoms relaxed from where r²SCAN left them after a search in PBEsol, and corrected for its size", "program": "Our DFT code, after the semilocal runs in VASP 6.6.1, with our own scripts for the search, the relaxations and the size correction", "known_error": "As it's run here, against 16 measured levels of s and p elements on a site (13 in Si or Ge), this method was 0.10 eV off on average, or 10% of the gap (42% at worst), and mostly too high, where guessing mid-gap is 31% off. That passed our mark. It gave no value for 2 more. The tests of the method as it's run here weren't blind: the calculation, and our rules for which values count, were refined after results on those cases had been seen, though nothing was fitted to them."}, "values": {"stable_charges": null, "transition_levels": null}}}, "agreement": "No functional gave this defect settled charges or levels, so there are none to compare.", "explaining_quantities": {"about": "These are for the first supercell, and the charges that came out stable, except those whose energy is only an estimate. Each functional relaxes from the last one's structure, and stops once it's predicted to gain under 8 meV more (16 in r²SCAN, after its first step), so distances may be a few hundredths of an Å off its own minimum, or still the last one's. One k-point can split bonds that should be equal, by as much as 6% for a soft centre in a narrow gap, and so a splitting of that size doesn't show a real distortion. A guest's move off its site may be false too. Orbitals are Kohn–Sham ones at the supercell's one k-point, which misses the band edges, and count from that functional's own valence-band top with no correction for the cell's charge, so they aren't transition levels. The nearest atoms needn't all be bonded.", "host_band_edges_on_r²SCAN's_structure_with_the_mean_potentials_aligned": {"r²SCAN": {"valence_band_top_eV": 0.0, "conduction_band_bottom_eV": 2.99}, "HSE06": {"valence_band_top_eV": -0.43, "conduction_band_bottom_eV": 3.45}}, "r²SCAN": {"moments_and_shares": "within VASP's atomic spheres", "nearest_atoms_of_the_replaced_atom_Å": {"O": [2.02, 2.02, 2.02, 2.19, 2.19, 2.2]}, "by_charge": {"+2": {"is_settled": false, "nearest_atoms_Å": {"O": [2.27, 2.34, 2.36, 2.48, 2.49, 2.57]}, "guest_off_its_site_Å": 0.33, "largest_move_of_a_host_atom_Å": 2.0, "the_cell's_moment_μB": 0, "highest_filled_orbital": {"eV": -0.2, "percent_on_the_guest": 0}, "lowest_empty_orbital": {"eV": 1.41, "percent_on_the_guest": 0}}, "-2": {"is_settled": false, "nearest_atoms_Å": {"O": [2.29, 2.3, 2.3, 2.4, 2.4, 2.42]}, "guest_off_its_site_Å": 0.06, "largest_move_of_a_host_atom_Å": 0.5, "the_cell's_moment_μB": 0, "highest_filled_orbital": {"eV": -0.1, "percent_on_the_guest": 0}, "lowest_empty_orbital": {"eV": 3.18, "percent_on_the_guest": 0}}}}, "HSE06": {"moments_and_shares": "Hirshfeld's and Voronoi's, in our DFT code", "nearest_atoms_of_the_replaced_atom_Å": {"O": [2.0, 2.01, 2.01, 2.21, 2.21, 2.22]}, "by_charge": {"+2": {"is_settled": false, "nearest_atoms_Å": {"O": [2.27, 2.35, 2.37, 2.48, 2.49, 2.55]}, "guest_off_its_site_Å": 0.3, "largest_move_of_a_host_atom_Å": 2.0, "the_cell's_moment_μB": 0, "highest_filled_orbital": {"eV": -0.24, "percent_on_the_guest": 0}, "lowest_empty_orbital": {"eV": 2.44, "percent_on_the_guest": 0}}, "-2": {"is_settled": false, "nearest_atoms_Å": {"O": [2.28, 2.28, 2.28, 2.41, 2.42, 2.43]}, "guest_off_its_site_Å": 0.07, "largest_move_of_a_host_atom_Å": 0.43, "the_cell's_moment_μB": 0, "highest_filled_orbital": {"eV": -0.25, "percent_on_the_guest": 0}, "lowest_empty_orbital": {"eV": 4.17, "percent_on_the_guest": 1}}}}, "DD-RSH-CAM": {"moments_and_shares": "Hirshfeld's and Voronoi's, in our DFT code", "nearest_atoms_of_the_replaced_atom_Å": {"O": [2.0, 2.0, 2.01, 2.22, 2.22, 2.23]}, "by_charge": {"+2": {"is_settled": false, "nearest_atoms_Å": {"O": [2.28, 2.36, 2.38, 2.45, 2.52, 2.55]}, "guest_off_its_site_Å": 0.26, "largest_move_of_a_host_atom_Å": 1.99, "the_cell's_moment_μB": 0, "highest_filled_orbital": {"eV": -0.23, "percent_on_the_guest": 0}, "lowest_empty_orbital": {"eV": 3.14, "percent_on_the_guest": 0}}, "-2": {"is_settled": false, "nearest_atoms_Å": {"O": [2.27, 2.28, 2.28, 2.41, 2.43, 2.43]}, "guest_off_its_site_Å": 0.06, "largest_move_of_a_host_atom_Å": 0.36, "the_cell's_moment_μB": 0, "highest_filled_orbital": {"eV": -0.32, "percent_on_the_guest": 0}, "lowest_empty_orbital": {"eV": 4.87, "percent_on_the_guest": 1}}}}}, "structure": {"host": {"relaxed_in": "r²SCAN", "relaxed_by": "our DFT code", "cell": {"a": 5.734, "c": 14.243}, "sites": [["Pb", "3a", 0, 0, 0], ["Pb", "3a", 0, 0, 0.4975], ["Zr", "3a", 0, 0, 0.7297], ["Ti", "3a", 0, 0, 0.2297], ["O", "9b", 0.1667, 0.8333, 0.2936], ["O", "9b", 0.1768, 0.8232, 0.7988]], "starting_structure": "a calculated one from the Materials Project"}, "defect_in_r²SCAN": {"supercell_vectors_Å": [[5.734, -6.621, -4.748], [-2.867, 8.276, -4.748], [5.734, 6.621, 4.748]], "the_16_nearest_atoms_from_the_guest_by_charge_Å": {"+2, not settled": [["O", -1.93, -0.62, 1.01], ["O", 0.04, -1.5, -1.79], ["O", 0.09, 2.1, 1.08], ["O", 1.68, 1.27, -1.31], ["O", -1.41, 1.25, -1.63], ["O", 2.43, 0.8, -0.17], ["Pb", 2.52, -1.75, -1.61], ["Pb", -0.12, 3.29, -1.1], ["Pb", 0.02, -3.33, 1.16], ["Pb", -0.06, 0.12, 3.55], ["Pb", 2.34, 2.21, 1.51], ["Pb", -0.15, 0.1, -3.58], ["Pb", -3.23, -1.24, -1.11], ["O", 2.39, 0.39, 2.83], ["O", 1.1, -1.97, 3.01], ["Pb", -3.24, 1.6, 1.09]], "-2, not settled": [["O", 0.38, 2.03, 1.0], ["O", 1.57, -1.34, 1.01], ["O", -1.95, -0.68, 1.02], ["O", -1.3, 1.16, -1.65], ["O", -0.29, -1.74, -1.63], ["O", 1.7, 0.56, -1.63], ["Pb", 0.04, 0.02, -3.35], ["Pb", 2.86, -1.68, -0.99], ["Pb", 0.05, 3.35, -1.01], ["Pb", -2.93, -1.65, -0.97], ["Pb", -2.94, 1.62, 1.34], ["Pb", 2.88, 1.74, 1.34], ["Pb", 0.08, -3.37, 1.33], ["Pb", 0.07, -0.03, 3.79], ["Ti", 0.02, 3.3, 2.31], ["Ti", -2.84, -1.66, 2.33]]}}}, "notes": {"on all the methods": ["Charges from +2 to −2 were calculated, in a supercell of 60 atoms whose images lie 10.0 Å apart. There, at one mean-value k-point, away from Γ, VASP relaxed 27 defect structures with PBEsol, and then, with r²SCAN, the best at each charge that the defect held. A relaxation stops, often at its first step in the second functional, once it is predicted to gain under 4 meV more in the first or 8 meV in the second (16 after its first step), and that gain is counted. One that runs out of steps may have up to 50 meV left. The size correction (after Kumagai and Oba) uses a static permittivity of 30 to 177 by axis.", "At a charge of +2, 0, −1 and −2 at least one starting structure didn't settle, or moved atoms too far out for this cell, and is left out.", "This Sr has no valence electron left to give once the defect's charge is −2, so at +2 the further holes are on the host's atoms.", "Only the nearest neighbours are listed, so longer bonds may be left out.", "Every value leaves out spin–orbit coupling, which in r²SCAN narrows the host's gap by 0.03 eV (1%).", "The host was relaxed with its symmetry kept. On a coarser k-mesh that both codes took, VASP's gap with the supercell's PAW files differs from our DFT code's in HSE06 by −0.056 eV (−1.4%), and in DD-RSH-CAM by +0.013 eV (+0.3%). The conduction-band bottom is set by our DFT code's gap, so depths below it from VASP's cells would change by as much against VASP's own.", "DD-RSH-CAM's share of exact exchange comes from the electronic permittivity in r²SCAN, and wasn't made self-consistent. Fitted to the screening in the random-phase approximation on r²SCAN's bands, its inverse range is 1.40 Å⁻¹.", "The search can miss a lower structure. In the quickest 59 settled defects of a random sample, twelve further random starting structures at each charge that they held lowered the least energy at some Fermi level by over 0.1 eV in 8, in r²SCAN's first supercell, and by up to 1.3 eV (26% of that gap). This record's search had no such random structures.", "To scale any error here, 0.1 eV is 2.6% of this crystal's gap in HSE06. The tests and other runs of ours that the methods' notes cite mostly used earlier builds of the programs."], "on r²SCAN": ["The band edges are HSE06's, by our DFT code, 3.9 eV apart, with the top placed by VASP. Aligned by the mean electrostatic potential, HSE06's valence-band top lies 0.43 eV below r²SCAN's, and its conduction-band bottom 0.46 eV above r²SCAN's, whose gap is 2.99 eV with the supercell's settings. Unless it is said below, a deep level stays put while those edges move, so its depth changes by that edge's shift.", "The defect's levels aren't settled, since at a charge of +2, 0 and −1 a rearrangement reached the far half of the cell. Started from the same rearrangement, the perfect supercell gains nothing that matters in PBEsol, so the rearrangement is the defect's own, and reaches too far for this cell.", "The study goes on without counting those runs of the defect, so none of the numbers below is settled. As the Fermi level rises through the gap, the defect's charge goes from +2 to −2. (+2/−2) isn't settled: at a charge of +1, its electron might trap itself in so polar a crystal, and no distortion that would trap it was calculated. Whatever that state's energy, the charges +2 and 0 cross 0.82 eV above the valence-band top and 3.05 eV below the conduction-band bottom. The charge of −2 may not be stable at all, since the state at a charge of +1 may lie lower.", "At a charge of −2, it has 6 O at 2.29 to 2.42 Å, where Zr had 6 O at 2.01 to 2.21 Å. At a charge of +2, it has 6 O at 2.27 to 2.57 Å, where Zr had 6 O at 2.01 to 2.21 Å, and lies 0.3 Å off the site, and one O atom has moved 2.0 Å off its site, and two O have formed a bond of 1.45 Å.", "Formation energy, not settled: 1.11 eV with the Fermi level in mid-gap (2.55 eV at the valence-band top and −2.77 eV at the conduction-band bottom), under the conditions of growth that favour the defect most, with chemical potentials, counted from the elements at 0 K, of −5.91 eV for Sr and −9.04 eV for Zr, in equilibrium with O₂ gas at 1000 K and 1 bar, solid PbO from the Materials Project, solid PbTiO₃ from the Materials Project, solid SrTiO₃ from the Materials Project and solid ZrO₂ from the Materials Project. Where the energy is below zero, the defect would form until it had moved the Fermi level. These energies put the crystal 31 meV per atom above its competing phases of other formulas, so it is taken as level with them, which narrows the chemical potentials' range or fixes them.", "At a charge of −1 the defect can capture an electron from the conduction-band bottom, which frees 3.37 eV. Its luminescence isn't settled, since its levels aren't, so these numbers are only for information. The atoms then move, by 9.7 amu^½ Å in mass-weighted distance, and give 1.27 eV to phonons, so the emission peaks at 2.10 eV. Of that relaxation, 0.39 eV is the correction for the cell's size, mostly for the ions' polarisation beyond it. The motion and its forces are only those within the cell. By the forces that set off that motion, the phonons' mean energy is 59 meV, and so the Huang–Rhys factor is 21. That makes the band 0.64 eV wide at half its height in the cold, and 0.71 eV at 300 K. The two states' parabolas cross 0.87 eV up, which is the classical barrier to capture without light. Any error in HSE06's gap passes into these energies. This capture is at the level (−1/−2), 0.51 eV above the valence-band top and 3.37 eV below the conduction-band bottom. That isn't among the levels above, since the state at a charge of −1 misses being stable by 0.10 eV where it comes nearest. In that state the hole traps itself. It is shared by two O, which close from 2.56 to 2.21 Å and hold 40% and 36% of its orbital. Farther out, one O at 5.59 Å moves most, by 0.53 Å.", "These further numbers aren't settled. States at a charge of +2, 0 and −1 aren't counted, since a rearrangement reached the far half of the cell. A state at a charge of +1 isn't counted, since this method can't put a further, loosely held hole on the same footing as the trapped first one. If they are counted, then by r²SCAN's own states, at +2, +1, 0, −1 and −2, without the trapped one, (+2/−2) lies 0.91 eV above the valence-band top, the metastable (+2/+1) lies 1.80 eV below the conduction-band bottom, the uncounted state at a charge of 0 misses being stable by 0.20 eV and the uncounted state at a charge of −1 misses being stable by 0.38 eV.", "The chemical potentials rest on energies at 0 K in r²SCAN, by our DFT code, of the elements, the host and any competing phases, each relaxed within its symmetry and searched for lower magnetic states in small cells. Those phases were picked from lists of known and predicted crystals by earlier calculations and learned potentials' estimates, so one may have been missed. Unmeasured cells that seem to be only the host with a little of the guest weren't counted."], "on HSE06": ["The defect's levels aren't settled, since at a charge of +2, 0 and −1 a rearrangement reached the far half of the cell. Started from the same rearrangement, the perfect supercell gains nothing that matters in PBEsol, so the rearrangement is the defect's own, and reaches too far for this cell. The study goes on without counting those runs of the defect, so none of the numbers below is settled.", "Our DFT code then relaxed the perfect cell and eight of the defect's structures in HSE06, on the same lattice. The perfect cell's atoms moved by up to 0.04 Å, which gained 0.07 eV, and the defect's structures were given the same moves beforehand. The valence-band top and the gap of 3.92 eV are HSE06's by our DFT code for the crystal's own cell, whose atoms were relaxed likewise, but on a k-mesh and with its symmetry kept. That widened the gap by 0.04 eV.", "At each structure's end our DFT code searched for a lower electronic state, with the net spin free. The atoms were held in that search, so it can miss a state that is lower only once they have moved. For the states that count it found none more than 0.03 eV lower.", "As the Fermi level rises through the gap, the defect's charge goes from +2 to −2. (+2/−2) isn't settled: at a charge of +1, its electron might trap itself in so polar a crystal, and no distortion that would trap it was calculated. Whatever that state's energy, the charges +2 and 0 cross 0.83 eV above the valence-band top and 3.09 eV below the conduction-band bottom. The charge of −2 may not be stable at all, since the state at a charge of +1 may lie lower.", "Counting from the valence-band top, the study from r²SCAN's energies, in HSE06's gap of 3.88 eV on r²SCAN's structure, has (+2/−2) unsettled at 0.61 eV.", "At a charge of −2, it has 6 O at 2.28 to 2.43 Å, where Zr had 6 O at 2.00 to 2.23 Å. At a charge of +2, it has 6 O at 2.27 to 2.55 Å, where Zr had 6 O at 2.00 to 2.23 Å, and lies 0.3 Å off the site, and one O atom has moved 2.0 Å off its site, and two O have formed a bond of 1.42 Å.", "The defect's own relaxation in HSE06 gained 0.16 eV at +2, 0.12 eV at 0, 0.12 eV at −1 and 0.15 eV at −2.", "At a charge of −1 the defect can capture an electron from the conduction-band bottom, which frees 3.64 eV. Its luminescence isn't settled, since its levels aren't, so these numbers are only for information. The atoms then move, by 10.9 amu^½ Å in mass-weighted distance, and give 1.56 eV to phonons, so the emission peaks at 2.08 eV. Of that relaxation, 0.34 eV is the correction for the cell's size, mostly for the ions' polarisation beyond it. The motion and its forces are only those within the cell. By the forces that set off that motion, the phonons' mean energy is 63 meV, and so the Huang–Rhys factor is 25. That makes the band 0.74 eV wide at half its height in the cold, and 0.80 eV at 300 K. The two states' parabolas cross 0.69 eV up, which is the classical barrier to capture without light. Any error in HSE06's gap passes into these energies. This capture is at the level (−1/−2), 0.28 eV above the valence-band top and 3.64 eV below the conduction-band bottom. That isn't among the levels above, since the state at a charge of −1 misses being stable by 0.37 eV where it comes nearest. In that state, with one unpaired electron and 87% of the atoms' spin on two O, it has 6 O at 2.30 to 2.55 Å, where Zr had 6 O at 2.00 to 2.23 Å, and lies 0.3 Å off the site, and one O atom has moved 0.8 Å away from the defect's site.", "These further numbers aren't settled. States at a charge of +2, 0 and −1 aren't counted, since a rearrangement reached the far half of the cell before the hybrid's own relaxation. A state at a charge of +1 isn't counted, since a carrier is held only weakly or loosely, and a distortion that wasn't calculated might trap it. If they are counted, then by HSE06's own states, at +2, +1, 0, −1 and −2, (+2/−2) lies 0.85 eV above the valence-band top, the metastable (+2/+1) lies 1.61 eV above the valence-band top, the uncounted state at a charge of 0 misses being stable by 0.28 eV, the uncounted state at a charge of −1 misses being stable by 0.58 eV and the uncounted state at a charge of +1 misses being stable by 0.76 eV."], "on DD-RSH-CAM": ["The defect's levels aren't settled, since at a charge of +2, 0 and −1 a rearrangement reached the far half of the cell. Started from the same rearrangement, the perfect supercell gains nothing that matters in PBEsol, so the rearrangement is the defect's own, and reaches too far for this cell. The study goes on without counting those runs of the defect, so none of the numbers below is settled.", "Our DFT code then relaxed the perfect cell and eight of the defect's structures in DD-RSH-CAM, on the same lattice. The perfect cell's atoms moved by up to 0.06 Å, which gained 0.17 eV, and the defect's structures were given the same moves beforehand. The valence-band top and the gap of 4.42 eV are DD-RSH-CAM's by our DFT code for the crystal's own cell, whose atoms were relaxed likewise, but on a k-mesh and with its symmetry kept. That widened the gap by 0.05 eV. DD-RSH-CAM's share of exact exchange falls from 100% at short range to 16% at long range, which is the inverse of the crystal's electronic permittivity, and is half way between at 0.3 Å. Where a band edge is made of d levels whose shell isn't full, DD-RSH-CAM's gap can be far too wide: by 1 to 3 eV in the monoxides from MnO to NiO (Liu et al., 2020, J. Phys.: Condens. Matter 32, 015502). In our tests it is 0.7 eV too wide in TiO₂, whose shell is empty, and in LiCoO₂, whose cobalt has no moment, it is 6.5 eV where HSE06 gives 4.2.", "At each structure's end our DFT code searched for a lower electronic state, with the net spin free. The atoms were held in that search, so it can miss a state that is lower only once they have moved. For the states that count it found none more than 0.03 eV lower.", "As the Fermi level rises through the gap, the defect's charge goes from +2 to −2. (+2/−2) lies 0.95 eV above the valence-band top and 3.47 eV below the conduction-band bottom. It takes more than one electron at once (negative U), and there the charge +1 lies 0.08 eV higher, 0 lies 0.41 eV higher and −1 lies 0.29 eV higher.", "Counting from the valence-band top, the study from r²SCAN's energies, in HSE06's gap of 3.9 eV, has (+2/−2) unsettled at 0.61 eV.", "At a charge of −2, it has 6 O at 2.27 to 2.43 Å, where Zr had 6 O at 1.99 to 2.24 Å. At a charge of +2, it has 6 O at 2.28 to 2.55 Å, where Zr had 6 O at 1.99 to 2.24 Å, and lies 0.3 Å off the site, and one O atom has moved 2.0 Å off its site, and two O have formed a bond of 1.40 Å.", "The defect's own relaxation in DD-RSH-CAM gained 0.37 eV at +2, 0.51 eV at +1, 0.26 eV at 0, 0.33 eV at −1 and 0.43 eV at −2.", "At a charge of +2 the defect can capture an electron from the conduction-band bottom, which frees 3.39 eV. Its luminescence isn't settled, since its levels aren't, so these numbers are only for information. The atoms then move, by 9.4 amu^½ Å in mass-weighted distance, and give 1.97 eV to phonons, so the emission peaks at 1.43 eV. Of that relaxation, 0.25 eV is the correction for the cell's size, mostly for the ions' polarisation beyond it. The motion and its forces are only those within the cell. By the forces that set off that motion, the phonons' mean energy is 44 meV, and so the Huang–Rhys factor is 45. That makes the band 0.69 eV wide at half its height in the cold, and 0.83 eV at 300 K. The two states' parabolas cross 0.26 eV up, which is the classical barrier to capture without light. Any error in DD-RSH-CAM's gap passes into these energies. This capture is at the level (+2/+1), 1.02 eV above the valence-band top and 3.39 eV below the conduction-band bottom. That isn't among the levels above, since the state at a charge of +1 misses being stable by 0.08 eV where it comes nearest. In that state, with one unpaired electron and 82% of the atoms' spin on two O, it has 6 O at 2.23 to 2.56 Å, where Zr had 6 O at 1.99 to 2.24 Å, and lies 0.3 Å off the site, and one O atom has moved 1.9 Å off its site, and two O have formed a bond of 1.30 Å.", "These further numbers aren't settled. States at a charge of +2, 0 and −1 aren't counted, since a rearrangement reached the far half of the cell before the hybrid's own relaxation. If they are counted, then by DD-RSH-CAM's own states, at +2, +1, 0, −1 and −2, (+2/−2) lies 1.02 eV above the valence-band top, the uncounted state at a charge of 0 misses being stable by 0.36 eV and the uncounted state at a charge of −1 misses being stable by 0.61 eV."]}, "run_times": ["HSE06 single point, with a search for lower states, in our DFT code, 2 runs (60 atoms): 232 to 278 s each on 8 vCPUs (AMD EPYC, Intel Xeon).", "HSE06 relaxation, with a search for lower states, in our DFT code, 11 runs (60 atoms): 218 to 1,445 s each on 8 vCPUs (AMD EPYC, Intel Xeon).", "HSE06 band edges of the host in our DFT code (10 atoms): 26 s on 16 vCPUs (AMD EPYC).", "HSE06 relaxation of the host's own cell in our DFT code (10 atoms): 149 s on 8 vCPUs (Intel Xeon).", "HSE06 band edges of the host in our DFT code (10 atoms): 80 s on 8 vCPUs (Intel Xeon).", "DD-RSH-CAM single point, with a search for lower states, in our DFT code, 2 runs (60 atoms): 562 to 607 s each on 8 vCPUs (AMD EPYC, Intel Xeon).", "DD-RSH-CAM relaxation, with a search for lower states, in our DFT code, 10 runs (60 atoms): 348 to 2,555 s each on 8 vCPUs (AMD EPYC, Intel Xeon).", "DD-RSH-CAM band edges of the host in our DFT code (10 atoms): 46 s on 16 vCPUs (AMD EPYC).", "DD-RSH-CAM relaxation of the host's own cell in our DFT code (10 atoms): 126 s on 8 vCPUs (AMD EPYC).", "DD-RSH-CAM band edges of the host in our DFT code (10 atoms): 94 s on 8 vCPUs (AMD EPYC)."]}